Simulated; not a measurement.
{"formula": "RbUO3I", "space_group": "P2_1/m", "property": "Bader charges", "method": {"name": "r²SCAN+rVV10, with Bader's analysis of the density", "program": "our DFT code", "known_error": "In our tests on over 100 crystals, our DFT code's and VASP's mean charges of an element differed by 0.01 e in the median, and by about 0.3 e at most, in perchlorates, where our DFT code's match a calculation with all the electrons."}, "notes": ["Sites are numbered by element in the order of the structure's list, and are given only where an element's atoms differ by 0.05 e or more.", "A Bader charge is not an oxidation state: in a salt it's usually smaller, and in an alloy it also counts how the atoms share the space.", "Our own script averages the atoms' charges, and gives any maximum of the density on a bond between two like atoms of a non-metal or metalloid to those atoms.", "The values leave out spin–orbit coupling.", "The remaining notes are on the crystal's structure and ground state.", "Where empty 5f levels set the gap, that in r²SCAN+rVV10 can be far narrower than a hybrid functional's, and we haven't tested it against measurement.", "With spin–orbit coupling a gap in r²SCAN+rVV10 is usually too narrow, so it needn't be nearer the real one than the gap without."], "values": {"mean_charges_e": {"Rb": 0.88, "U": 2.91, "O": -1.06, "I": -0.61}, "charges_of_unlike_sites_e": {"O1": -1.02, "O2": -1.16, "O3": -0.99}, "mean_basin_volumes_Å3": {"Rb": 27.0, "U": 15.4, "O": 16.1, "I": 47.9}}, "structure": {"cell": {"a": 7.263, "b": 4.215, "c": 9.331, "beta": 102.5}, "sites": [["Rb", "2e", 0.1204, 0.25, 0.219], ["U", "2e", 0.4026, 0.25, 0.841], ["O", "2e", 0.1668, 0.25, 0.8816], ["O", "2e", 0.545, 0.25, 0.0807], ["O", "2e", 0.6316, 0.25, 0.793], ["I", "2e", 0.7401, 0.25, 0.4294]], "relaxed_in": "r²SCAN+rVV10", "starting_structure": "a calculated one, made by putting other elements into a structure from the Materials Project or the Crystallography Open Database and relaxing it with the learned potential PET-OMat"}, "ground_state": {"method": "r²SCAN+rVV10", "program": "our DFT code", "energy_above_hull_meV_per_atom": 0, "magnetic_order": "none"}, "run_times": {"this_property": ["Our DFT code, r²SCAN+rVV10 single point with Bader charges (12 atoms, 140 k-points): 14 s on 16 vCPUs (AMD EPYC)."]}}